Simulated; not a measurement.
{"formula": "Sc4IrSb", "space_group": "P2_1/m", "property": "Mössbauer parameters", "of": {"nucleus": "193Ir"}, "method": {"name": "r²SCAN", "program": "dft", "known_error": "These runs use the DFT code's usual PAW data, as the ground state did."}, "notes": ["The hyperfine field rests on the calculated magnetic order, leaves out its orbital and dipolar parts, which can be as large, and isn't given as a value. It has hardly been tested at this nucleus, and may be several times off.", "Spin–orbit coupling is left out, which can move the gradients at and beside Ir and Sb. In our tests it moved some heavy elements' by next to nothing, and Bi's in Bi₂Se₃ by over half.", "The gradients are those of the magnetic state, whose order, uneven filling of the orbitals or slight distortion can give a site a gradient or an asymmetry that the structure's symmetry forbids."], "caution": "The crystal's structure or ground state is in some doubt; see the notes after the results.", "values": {"sites": {"Ir": {"isomer_shift_mm_per_s": 2.32, "quadrupole_splitting_mm_per_s": -2.37, "Vzz_1e21_V_per_m2": -14.7, "asymmetry": 0.53, "Vzz_axis": "at 56° to its shortest bond (to Sc)", "contact_hyperfine_field_T": null}}}, "structure": {"cell": {"a": 5.319, "b": 6.056, "c": 8.066, "beta": 99.36}, "sites": [["Sc", "2e", 0.1438, 0.25, 0.0524], ["Sc", "2e", 0.7898, 0.25, 0.657], ["Sc", "4f", 0.3204, 0.5091, 0.7469], ["Ir", "2e", 0.6389, 0.25, 0.9626], ["Sb", "2e", 0.2271, 0.25, 0.4233]], "relaxed_in": "r²SCAN", "starting_structure": "a calculated one from the Alexandria database"}, "ground_state": {"method": "r²SCAN", "program": "dft", "energy_above_hull_meV_per_atom": 98, "magnetic_order": "ferromagnetic", "kind_of_order_is_decided_in_this_method": false}, "notes_on_the_results": {"notes": ["The parameters are for atoms at rest. Velocities are for the γ ray of 73 keV. The splitting has the sign of eQVzz, for the ground level's tabulated quadrupole moment Q of +751 mb (Stone, IAEA, INDC(NDS)-0833, 2021).", "At Ir the calculation gives a contact hyperfine field of +4.5 T, counted as positive along the crystal's net spin moment.", "By Löwdin's projections in the DFT code, Ir's d orbitals hold 8.11 electrons, and dxy + dx²−y² − (dxz + dyz)/2 − dz² is +0.03, with z along the axis of Vzz. These counts move charge from anions to cations, so they compare only between sites with like neighbours, and to about 0.03 electron. A positive imbalance makes Vzz more positive, but uneven p orbitals, which aren't counted, often outweigh it.", "The isomer shift is against Ir metal, from the density at the nucleus by a straight line that is fitted to the measured shifts of 7 sites. So few sites make the known error itself unsure, and five of them are complex ions, which we calculated in salts of our own choice.", "The remaining notes are on the crystal's structure and ground state.", "The magnetic order is undecided, since the lowest states are too close to rank with confidence. DFT often gives a metal weak moments that the real one lacks, so this one's may not be real."]}, "run_times": {"this_property": ["r²SCAN single point with electric field gradients (12 atoms, 756 k-points, spin-polarised): 6.0 min on 16 vCPUs (Intel Xeon).", "r²SCAN single point with electric field gradients on a coarser k-mesh as a check (12 atoms, 360 k-points, spin-polarised): 2.4 min on 16 vCPUs (Intel Xeon).", "r²SCAN single point, 2 runs (12 atoms, 360 k-points, spin-polarised): 1.9 to 2.0 min each on 16 vCPUs (Intel Xeon).", "Together these used 3.3 vCPU-hours."]}}